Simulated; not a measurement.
{"formula": "Li3Zr4F19", "space_group": "P-1", "property": "electric field gradients and quadrupole couplings", "method": {"name": "r²SCAN", "program": "dft", "known_error": "In our tests on 74 crystals, 83 quadrupole couplings of various elements lay typically 10% from the measured ones, and within 25% four times in five, though small ones can be far off."}, "notes": ["The gradients are for atoms at rest. Vzz is the tensor's principal value of largest size. A coupling is the size of eQVzz/h, for the isotope's tabulated quadrupole moment Q (Stone, IAEA, INDC(NDS)-0833, 2021). A site's number counts its element's sites in the structure's order.", "The remaining notes are on the crystal's structure and ground state.", "The gap of a halide in r²SCAN is typically 25 to 35% too narrow, by our tests."], "caution": "Some of these results are doubtful; see the notes after them.", "structure": {"cell": {"a": 5.415, "b": 10.793, "c": 12.726, "alpha": 107.3, "beta": 92.37, "gamma": 103.09}, "sites": [["Li", "2i", 0.0235, 0.3408, 0.4422], ["Li", "2i", 0.0983, 1.0018, 0.2997], ["Li", "2i", 0.2156, 0.2406, 0.9881], ["Zr", "2i", 0.1668, 0.6246, 0.1294], ["Zr", "2i", 0.3617, 0.8834, 0.8665], ["Zr", "2i", 0.3987, 0.5522, 0.7091], ["Zr", "2i", 0.4365, 0.1622, 0.5539], ["F", "2i", 0.0016, 0.7753, 0.1524], ["F", "2i", 0.0867, 0.796, 0.9399], ["F", "2i", 0.1005, 0.4852, 0.7956], ["F", "2i", 0.1354, 0.4322, 0.0037], ["F", "2i", 0.1305, 0.95, 0.7882], ["F", "2i", 0.1748, 0.5069, 0.5692], ["F", "2i", 0.1577, 0.0837, 0.6274], ["F", "2i", 0.2063, 0.1816, 0.4353], ["F", "2i", 0.2333, 0.7173, 0.718], ["F", "2i", 0.2523, 0.7498, 0.4986], ["F", "2i", 0.2892, 0.3952, 0.3531], ["F", "2i", 0.3335, 0.7484, 0.2858], ["F", "2i", 0.3557, 0.0401, 0.2059], ["F", "2i", 0.3645, 0.0693, 0.9878], ["F", "2i", 0.374, 0.9818, 0.4168], ["F", "2i", 0.3572, 0.3479, 0.6285], ["F", "2i", 0.3964, 0.5174, 0.1868], ["F", "2i", 0.4548, 0.6949, 0.0599], ["F", "2i", 0.4599, 0.2817, 0.145]], "relaxed_in": "r²SCAN", "starting_structure": "a measured one from the Crystallography Open Database"}, "values": {"sites": {"Li1": {"Vzz_1e21_V_per_m2": -0.101, "asymmetry": 0.98, "isotope": "7Li", "quadrupole_coupling_size_MHz": 0.098, "highest_NQR_line_MHz": 0.056}, "Li2": {"Vzz_1e21_V_per_m2": -0.112, "asymmetry": 0.94, "Vzz_axis": "towards a neighbouring F", "isotope": "7Li", "quadrupole_coupling_size_MHz": 0.108, "highest_NQR_line_MHz": 0.061}, "Li3": {"Vzz_1e21_V_per_m2": -0.117, "asymmetry": 0.96, "Vzz_axis": "towards a neighbouring F", "isotope": "7Li", "quadrupole_coupling_size_MHz": 0.113, "highest_NQR_line_MHz": 0.065}, "Zr1": {"Vzz_1e21_V_per_m2": 4.62, "asymmetry": 0.86, "isotope": "91Zr", "quadrupole_coupling_size_MHz": 19.6, "highest_NQR_line_MHz": 5.32}, "Zr2": {"Vzz_1e21_V_per_m2": 9.45, "asymmetry": 0.96, "isotope": "91Zr", "quadrupole_coupling_size_MHz": 40.2, "highest_NQR_line_MHz": 10.7}, "Zr3": {"Vzz_1e21_V_per_m2": -5.34, "asymmetry": 0.91, "isotope": "91Zr", "quadrupole_coupling_size_MHz": 22.7, "highest_NQR_line_MHz": 6.09}, "Zr4": {"Vzz_1e21_V_per_m2": -9.69, "asymmetry": 0.65, "isotope": "91Zr", "quadrupole_coupling_size_MHz": 41.2, "highest_NQR_line_MHz": 11.6}, "F1": {"Vzz_1e21_V_per_m2": 4.55, "asymmetry": 0.49}, "F2": {"Vzz_1e21_V_per_m2": 3.2, "asymmetry": 0.19}, "F3": {"Vzz_1e21_V_per_m2": 6.65, "asymmetry": 0.17}, "F4": {"Vzz_1e21_V_per_m2": 4.89, "asymmetry": 0.21}, "F5": {"Vzz_1e21_V_per_m2": 5.18, "asymmetry": 0.14}, "F6": {"Vzz_1e21_V_per_m2": 4.38, "asymmetry": 0.56}, "F7": {"Vzz_1e21_V_per_m2": 3.18, "asymmetry": 0.26}, "F8": {"Vzz_1e21_V_per_m2": 4.88, "asymmetry": 0.05}, "F9": {"Vzz_1e21_V_per_m2": 4.54, "asymmetry": 0.33}, "F10": {"Vzz_1e21_V_per_m2": 3.26, "asymmetry": 0.35}, "F11": {"Vzz_1e21_V_per_m2": 3.54, "asymmetry": 0.33}, "F12": {"Vzz_1e21_V_per_m2": 9.07, "asymmetry": 0.47}, "F13": {"Vzz_1e21_V_per_m2": 3.01, "asymmetry": 0.78}, "F14": {"Vzz_1e21_V_per_m2": 4.03, "asymmetry": 0.84}, "F15": {"Vzz_1e21_V_per_m2": 4.65, "asymmetry": 0.53}, "F16": {"Vzz_1e21_V_per_m2": 9.08, "asymmetry": 0.6}, "F17": {"Vzz_1e21_V_per_m2": 8.96, "asymmetry": 0.41}, "F18": {"Vzz_1e21_V_per_m2": 3.76, "asymmetry": 0.31}, "F19": {"Vzz_1e21_V_per_m2": 4.35, "asymmetry": 0.66}}}, "ground_state": {"method": "r²SCAN", "program": "dft", "energy_above_hull_meV_per_atom": 21, "magnetic_order": "none"}, "notes_on_the_results": {"notes": ["Where the asymmetry is near 1, Vzz's sign and axis say little."]}, "run_times": {"this_property": ["r²SCAN single point with electric field gradients (52 atoms, 80 k-points): 40 s on 16 vCPUs (AMD EPYC)."]}}